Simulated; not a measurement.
{"formula": "Ac3N2Cl3", "space_group": "Cmcm", "property": "orbital make-up of the electronic states", "method": {"name": "r²SCAN+rVV10, with Löwdin's projections of the states", "program": "our DFT code", "known_error": "In our tests on 61 crystals, our DFT code and VASP agreed within 0.05 eV on a centre and 1 point on a share nine times in ten, but another choice of orbitals often changes a share by 10 to 60% of itself, and typically moves a centre by 0.1 eV, or by 0.3 for an early metal's d and 0.7 for a metal's p."}, "notes": ["Our DFT code projects the states on free atoms' orbitals, made orthogonal by Löwdin's method, and our own script averages over energy, so counts and shares are approximate.", "A shell's centre is the mean energy of the middle 80% of its filled states, over all its element's atoms, and its marks are the means around their 10% and 90% points. Its count includes its share of the bonds, so a formally empty shell has one too.", "What a shell has below the lowest energy that is counted, as in the 2s bands of N, O and F, is left out, so its count can be short.", "Energies are from the valence-band top, and states are counted down to −12 eV. A shell may have gaps between its marks, so its centre is a mean and needn't be a level. Weight in a distant band can pull a mark far out, and the centre too.", "The shares of the highest filled and the lowest empty state are means over any states that are degenerate with them. Those within 0.3 eV can differ, since a flatter band nearby can outweigh that state.", "The rest of the states lies in shells that aren't named, such as most elements' outer s, or in no orbital, as between the atoms. Most metals' empty p shells aren't projected on, so their neighbours' counts and shares take in part of that weight.", "The d shell of Ac is wide enough to take in part of the neighbours' states, so its weight in the filled states can be too high.", "The f shell of Ac is empty in the free atom, so its count is mixed in from other states, and its weight in the filled states depends much on the projection.", "r²SCAN puts the empty f levels of Ac too low, so their share of the lowest empty states can be too high.", "The values leave out spin–orbit coupling.", "The remaining notes are on the crystal's structure and ground state.", "The gap in r²SCAN+rVV10 is typically 20 to 30% too narrow, by our tests."], "values": {"filled_shells": {"Ac 6d": {"electrons_per_atom": 1.5, "centre_eV": -2.65, "lower_mark_eV": -7.8, "upper_mark_eV": -0.7}, "Ac 5f": {"electrons_per_atom": 0.4, "centre_eV": -2.34, "lower_mark_eV": -7.7, "upper_mark_eV": -0.5}, "N 2p": {"electrons_per_atom": 3.8, "centre_eV": -1.03, "lower_mark_eV": -1.7, "upper_mark_eV": -0.4}, "Cl 3p": {"electrons_per_atom": 5.3, "centre_eV": -4.48, "lower_mark_eV": -5.2, "upper_mark_eV": -3.7}}, "shares_within_0.3_eV_of_the_valence_band_top_percent": {"N 2p": 70, "Ac 5f": 12, "Ac 6d": 10, "Cl 3p": 1, "the rest": 7}, "shares_within_0.3_eV_of_the_conduction_band_bottom_percent": {"Ac 6d": 72, "Cl 3p": 10, "Ac 5f": 4, "N 2p": 3, "the rest": 12}, "shares_of_the_highest_filled_state_percent": {"N 2p": 72, "Ac 5f": 12, "Ac 6d": 8, "Cl 3p": 2, "the rest": 7}, "shares_of_the_lowest_empty_state_percent": {"Ac 6d": 77, "Cl 3p": 8, "Ac 5f": 4, "N 2p": 3, "the rest": 8}}, "structure": {"cell": {"a": 4.075, "b": 13.663, "c": 14.067}, "sites": [["Ac", "4c", 0, 0.1964, 0.25], ["Ac", "8f", 0, 0.144, 0.54], ["N", "8f", 0, 0.2638, 0.0881], ["Cl", "4c", 0, 0.8565, 0.25], ["Cl", "8f", 0, 0.4492, 0.6224]], "relaxed_in": "r²SCAN+rVV10", "starting_structure": "a calculated one from the Alexandria database"}, "ground_state": {"method": "r²SCAN+rVV10", "program": "our DFT code", "energy_above_hull_meV_per_atom": 42, "magnetic_order": "none"}, "run_times": {"this_property": ["Our DFT code, r²SCAN+rVV10 single point with density of states (16 atoms, 147 k-points, 784-point k-mesh for the density of states): 1.8 min on 16 vCPUs (Intel Xeon)."]}}